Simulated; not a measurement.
{"material": "amorphous SiO₂/largely crystalline HfO₂ with an oxide layer of 75% Tm and 25% In", "family": "dipole layers between amorphous silica and largely crystalline hafnia", "design": {"dopant": "Tm", "codopant": "In", "share": 25}, "added_cations_1e14_per_cm2": {"In": 1.81, "Tm": 5.44}, "method": "Learned potentials made this structure. NEP89 quenched the two films, and PET-MAD relaxed them, and then, with every mass set to 25 u, melted the middle of the stack at 5000 K, held it at 3200 K for 4.5 ps, cooled it to 1400 K in 9 ps and then to 100 K, and relaxed it. r²SCAN in our DFT code at 500 eV (PAW, Γ point, dipole correction) then relaxed it for up to 12 steps, towards 0.12 eV/Å. Atoms tagged 0 stayed where the potentials put them, and those tagged 2 moved as one body. The undoped stacks' and crystalline oxides' values were calculated beforehand in our DFT code, with the same PAW files. A threshold shift is the vacuum step of a blank, which is the same stack with a layer of HfO₂, less this stack's. The learned potential is poor for open 4f shells, so it melted Lu in place of Tm, and only the DFT relaxation tells the two apart. There Tm is trivalent, with its 4f electrons held in the core, so their levels are left out of the gap.", "check_against_measurements": "This method missed its check: for six elements, differences between mean shifts were 0.32 V off, where 0.25 was allowed and predicting no change gives 0.44. That supports a large change's direction, and not its size. The other quantities are unchecked. No measured shift was compared for In. No measured shift was compared for Tm.", "limits": "There is no silicon channel, gate metal or fixed charge, and the layer was put at the interface by hand. The potentials have no explicit long-range electrostatics. PET-MAD's energies favour large dipoles more than r²SCAN's do, so it probably exaggerates differences between layers. The slab's free faces can set its gap. The melt's height is fixed by an assumed volume for each oxide, which the added thickness mostly repeats.", "note": "This is one small glass. Its step scatters from glass to glass by 0.6 to 1.2 V, depending on the layer, so only the mean of many is a prediction. A state's shares are as our DFT code divides it among the atoms, and another division would give other shares.", "caution": "Some of these results are doubtful; see the notes after them.", "zero_of_the_shifts": "The blank only adds HfO₂ to HfO₂, which should shift nothing, yet its vacuum step lies 0.26 ± 0.05 V from that of the stack with no layer, for an unknown cause. So the zero of these shifts is unsure by about that much, and those from the blank were mostly more negative than the measured ones. This layer's mean shift is negative from the blank and positive from the stack with no layer, so the calculation doesn't show which way it moves a threshold.", "threshold_shift_of_all_cells_V": {"mean": -0.171, "standard_error": 0.075, "cells": 128, "mean_from_the_stack_with_no_layer": 0.094}, "r2SCAN": {"vacuum_step_hafnia_less_silica_eV": -1.924, "slab_gap_eV": 3.264, "highest_filled_state_shares": {"O": 0.95, "Si": 0.02, "Hf": 0.0, "In": 0.01, "Tm": 0.01}, "lowest_empty_state_shares": {"O": 0.5, "Si": 0.0, "Hf": 0.2, "In": 0.24, "Tm": 0.05}, "threshold_shift_V": 0.634, "largest_force_left_eV_per_angstrom": 0.063, "dopants": {"In": {"effective_coordination_number": 4.11, "oxygen_bond_angstrom": 2.12, "share_of_its_oxygens_on_Si": 0.22, "share_of_its_oxygens_on_Hf": 0.78}, "Tm": {"effective_coordination_number": 5.69, "oxygen_bond_angstrom": 2.257, "share_of_its_oxygens_on_Si": 0.34, "share_of_its_oxygens_on_Hf": 0.72}}, "Si_O_Si_bridges": 43, "oxygens_on_one_Si": 10, "O_O_bonds": 0}, "structure_from_the_learned_potentials": {"cell_angstrom": [10.5, 10.5, 29.0], "elements": "O Si O Si O O O Si Si Si Si O O O O O O O Si O O O O O O O O Si Si O O O Si Si Si Si O O O O O Si O Si Si O O Si O O O Si Si Si O O Si O O O O O O O O O O Si Si O O Si O O O Hf Hf O O O O Hf Hf O O Hf O O O Hf Hf O Hf O O O O O O Hf Hf Hf O Hf Hf O O O O O O O O O Hf Hf Hf O O O O Hf Hf O O O Hf O O Hf O Hf Hf O Hf O O O O Hf O O O O In O O Tm O O In O O Tm Tm Tm O O Tm O O Tm O O", "tags": "00011100100010000111001100100010110000110000111000011111110011111011111012211122112222122111112111222211121111111112222122222211112121212212222211111111111111111111", "positions_angstrom": [[5.39, 8.342, 5.725], [2.246, 3.444, 5.808], [2.34, 6.485, 7.793], [3.579, 9.122, 10.745], [8.999, 5.07, 10.601], [2.54, 0.037, 17.029], [1.194, 2.421, 5.091], [0.856, 8.887, 6.307], [8.955, 4.016, 9.327], [4.861, 2.137, 6.423], [2.404, 6.354, 6.163], [0.125, 1.775, 7.416], [9.554, 9.212, 10.457], [1.341, 10.381, 5.869], [5.27, 7.155, 8.04], [6.27, 3.005, 6.435], [5.158, 4.375, 8.283], [3.636, 2.957, 10.265], [2.616, 1.721, 10.636], [1.189, 3.781, 16.24], [3.773, 2.955, 5.516], [7.704, 4.504, 8.319], [8.648, 2.539, 9.879], [9.312, 3.106, 17.403], [3.962, 6.274, 5.795], [1.108, 8.76, 7.904], [2.507, 8.208, 9.935], [6.443, 4.4, 7.288], [5.823, 9.786, 6.338], [7.312, 9.922, 5.749], [7.457, 0.231, 10.176], [1.628, 7.661, 5.568], [2.52, 3.725, 15.322], [2.475, 0.755, 15.586], [0.986, 2.712, 8.396], [5.941, 8.342, 8.896], [6.418, 5.698, 6.296], [5.719, 9.681, 7.967], [3.327, 0.258, 10.686], [0.014, 9.393, 12.954], [4.353, 1.982, 7.974], [0.433, 1.247, 5.912], [5.031, 0.62, 5.865], [8.786, 10.09, 6.302], [9.467, 8.584, 12.028], [5.056, 8.658, 10.223], [3.501, 8.797, 12.327], [1.553, 7.498, 8.806], [9.752, 8.802, 6.039], [9.444, 0.815, 5.45], [1.853, 4.984, 5.473], [1.032, 3.521, 12.566], [10.429, 5.894, 10.928], [4.191, 9.147, 13.741], [7.424, 2.046, 12.172], [1.784, 2.207, 11.933], [7.39, 1.778, 10.584], [6.11, 2.513, 9.927], [0.121, 3.906, 9.043], [8.699, 10.322, 7.917], [7.521, 8.262, 9.176], [5.653, 9.826, 13.61], [2.023, 3.864, 13.8], [0.445, 6.613, 9.569], [1.542, 1.659, 9.449], [2.088, 3.343, 7.407], [0.972, 4.81, 11.555], [8.395, 9.649, 9.407], [4.801, 3.005, 9.141], [4.314, 7.828, 14.666], [10.045, 3.237, 13.138], [5.295, 6.881, 6.438], [9.644, 4.303, 19.688], [7.835, 0.566, 23.905], [7.507, 9.316, 22.092], [3.356, 5.706, 19.374], [0.85, 0.208, 18.461], [9.878, 5.791, 17.311], [10.276, 0.571, 23.854], [4.978, 9.322, 21.895], [9.673, 0.444, 19.579], [7.773, 9.988, 16.536], [1.145, 4.066, 22.38], [2.584, 4.064, 23.907], [5.025, 7.57, 23.854], [8.981, 5.816, 23.48], [6.984, 7.605, 20.347], [7.835, 4.066, 23.909], [2.258, 2.316, 22.093], [5.621, 4.802, 15.133], [6.196, 7.524, 17.88], [3.23, 2.214, 15.61], [8.364, 5.843, 20.143], [7.433, 5.966, 18.433], [2.585, 0.565, 23.907], [4.214, 1.072, 19.15], [0.919, 0.888, 15.17], [9.607, 7.606, 19.576], [7.507, 2.317, 22.093], [3.73, 5.815, 23.482], [3.73, 9.314, 23.48], [6.395, 4.067, 22.382], [6.741, 6.241, 16.084], [0.541, 4.185, 18.246], [8.365, 9.375, 20.093], [2.257, 9.316, 22.092], [10.06, 9.638, 17.26], [3.3, 7.442, 20.382], [7.569, 9.117, 18.328], [8.463, 4.203, 15.016], [6.277, 3.752, 16.861], [1.811, 4.16, 20.203], [1.358, 2.231, 18.5], [4.392, 6.518, 17.867], [2.863, 2.372, 19.904], [1.144, 0.566, 22.381], [8.981, 2.316, 23.482], [10.276, 4.071, 23.851], [10.23, 2.323, 21.896], [6.243, 0.911, 16.371], [7.836, 7.566, 23.906], [1.145, 7.566, 22.379], [8.98, 9.316, 23.481], [2.585, 7.564, 23.905], [10.229, 9.325, 21.895], [10.228, 5.825, 21.895], [3.483, 9.342, 19.912], [1.318, 8.004, 16.095], [7.181, 4.086, 20.383], [8.105, 4.737, 16.912], [2.257, 5.814, 22.092], [0.3, 7.539, 17.83], [6.394, 7.566, 22.381], [1.728, 8.864, 18.809], [6.394, 0.565, 22.38], [4.018, 3.735, 18.892], [7.508, 5.815, 22.094], [10.276, 7.571, 23.851], [6.196, 8.713, 16.255], [3.73, 2.315, 23.482], [4.98, 2.322, 21.898], [5.025, 4.07, 23.853], [5.026, 0.567, 23.853], [4.978, 5.824, 21.897], [5.161, 2.165, 17.65], [7.187, 0.558, 20.362], [10.048, 7.017, 11.987], [6.846, 7.787, 14.23], [6.086, 3.188, 14.083], [1.95, 0.47, 20.301], [0.009, 9.346, 14.971], [8.573, 8.586, 15.335], [4.64, 8.933, 18.423], [6.639, 1.173, 14.128], [7.844, 4.112, 12.992], [8.555, 2.366, 20.119], [1.662, 6.013, 18.367], [3.232, 10.157, 14.645], [3.397, 8.407, 16.579], [8.547, 0.874, 15.107], [7.975, 8.485, 12.577], [9.91, 2.546, 15.276], [3.687, 4.78, 15.567], [6.522, 5.725, 13.51]]}, "structure_after_r2SCAN": {"cell_angstrom": [10.5, 10.5, 29.0], "elements": "O Si O Si O O O Si Si Si Si O O O O O O O Si O O O O O O O O Si Si O O O Si Si Si Si O O O O O Si O Si Si O O Si O O O Si Si Si O O Si O O O O O O O O O O Si Si O O Si O O O Hf Hf O O O O Hf Hf O O Hf O O O Hf Hf O Hf O O O O O O Hf Hf Hf O Hf Hf O O O O O O O O O Hf Hf Hf O O O O Hf Hf O O O Hf O O Hf O Hf Hf O Hf O O O O Hf O O O O In O O Tm O O In O O Tm Tm Tm O O Tm O O Tm O O", "tags": "00011100100010000111001100100010110000110000111000011111110011111011111012211122112222122111112111222211121111111112222122222211112121212212222211111111111111111111", "positions_angstrom": [[5.39, 8.342, 5.725], [2.246, 3.444, 5.808], [2.34, 6.485, 7.793], [3.571, 9.124, 10.724], [9.01, 5.063, 10.594], [2.801, 0.371, 16.882], [1.194, 2.421, 5.091], [0.856, 8.887, 6.307], [8.967, 4.015, 9.301], [4.861, 2.137, 6.423], [2.404, 6.354, 6.163], [0.125, 1.775, 7.416], [9.651, 9.216, 10.346], [1.341, 10.381, 5.869], [5.27, 7.155, 8.04], [6.27, 3.005, 6.435], [5.158, 4.375, 8.283], [3.665, 2.957, 10.261], [2.64, 1.727, 10.626], [1.397, 3.965, 16.071], [3.773, 2.955, 5.516], [7.704, 4.504, 8.319], [8.675, 2.526, 9.807], [9.522, 3.38, 17.342], [3.962, 6.274, 5.795], [1.108, 8.76, 7.904], [2.483, 8.184, 9.964], [6.443, 4.4, 7.288], [5.823, 9.786, 6.338], [7.312, 9.922, 5.749], [7.506, 0.234, 10.209], [1.628, 7.661, 5.568], [2.704, 3.936, 15.109], [2.659, 0.981, 15.394], [0.986, 2.712, 8.396], [5.941, 8.342, 8.896], [6.418, 5.698, 6.296], [5.719, 9.681, 7.967], [3.327, 0.255, 10.648], [0.227, 9.442, 12.78], [4.353, 1.982, 7.974], [0.433, 1.247, 5.912], [5.031, 0.62, 5.865], [8.786, 10.09, 6.302], [9.617, 8.646, 11.923], [5.039, 8.654, 10.204], [3.548, 8.829, 12.31], [1.553, 7.498, 8.806], [9.752, 8.802, 6.039], [9.444, 0.815, 5.45], [1.853, 4.984, 5.473], [1.151, 3.632, 12.46], [10.448, 5.915, 10.855], [4.336, 9.283, 13.634], [7.504, 2.174, 12.119], [1.86, 2.247, 11.944], [7.433, 1.796, 10.557], [6.132, 2.488, 9.897], [0.121, 3.906, 9.043], [8.699, 10.322, 7.917], [7.519, 8.275, 9.193], [5.762, 10.018, 13.447], [2.167, 4.14, 13.611], [0.378, 6.628, 9.473], [1.541, 1.684, 9.466], [2.088, 3.343, 7.407], [1.055, 4.857, 11.387], [8.414, 9.653, 9.399], [4.82, 2.998, 9.134], [4.561, 8.016, 14.61], [10.174, 3.368, 13.054], [5.295, 6.881, 6.438], [10.013, 4.638, 19.563], [8.272, 0.885, 23.765], [7.944, 9.635, 21.952], [3.64, 5.999, 19.235], [1.15, 0.485, 18.294], [10.159, 6.068, 17.147], [10.713, 0.89, 23.714], [5.416, 9.641, 21.755], [9.992, 0.741, 19.427], [8.044, 10.236, 16.402], [1.582, 4.384, 22.24], [3.021, 4.383, 23.767], [5.462, 7.889, 23.714], [9.418, 6.135, 23.34], [7.352, 7.913, 20.232], [8.272, 4.384, 23.769], [2.695, 2.634, 21.953], [5.81, 5.053, 15.055], [6.471, 7.802, 17.74], [3.398, 2.42, 15.258], [8.712, 6.166, 19.985], [7.734, 6.279, 18.307], [3.022, 0.884, 23.766], [4.529, 1.342, 19.107], [1.087, 1.069, 15.024], [9.927, 7.921, 19.419], [7.944, 2.636, 21.953], [4.167, 6.134, 23.342], [4.168, 9.633, 23.34], [6.832, 4.386, 22.242], [6.982, 6.519, 15.971], [0.83, 4.475, 18.067], [8.694, 9.69, 19.925], [2.694, 9.635, 21.952], [10.333, 9.914, 17.133], [3.589, 7.738, 20.249], [7.842, 9.385, 18.199], [8.675, 4.455, 14.895], [6.53, 4.055, 16.774], [2.166, 4.478, 20.076], [1.628, 2.529, 18.372], [4.66, 6.806, 17.726], [3.143, 2.666, 19.757], [1.581, 0.885, 22.241], [9.418, 2.635, 23.342], [10.713, 4.39, 23.711], [10.667, 2.642, 21.756], [6.486, 1.181, 16.316], [8.273, 7.884, 23.766], [1.582, 7.885, 22.238], [9.417, 9.634, 23.341], [3.022, 7.883, 23.765], [10.666, 9.644, 21.755], [10.666, 6.144, 21.755], [3.788, 9.651, 19.789], [1.579, 8.272, 15.952], [7.541, 4.397, 20.235], [8.36, 5.043, 16.766], [2.694, 6.133, 21.952], [0.588, 7.811, 17.675], [6.832, 7.885, 22.241], [2.06, 9.148, 18.62], [6.831, 0.884, 22.24], [4.344, 4.014, 18.793], [7.945, 6.134, 21.954], [10.713, 7.89, 23.711], [6.437, 9.016, 16.131], [4.167, 2.634, 23.342], [5.417, 2.64, 21.758], [5.462, 4.389, 23.713], [5.463, 0.886, 23.713], [5.416, 6.143, 21.757], [5.571, 2.443, 17.677], [7.531, 0.887, 20.207], [10.099, 7.039, 11.926], [7.021, 8.004, 14.148], [6.255, 3.431, 14.022], [2.24, 0.76, 20.154], [0.247, 9.524, 14.792], [8.821, 8.811, 15.222], [4.938, 9.213, 18.317], [6.723, 1.387, 14.065], [7.976, 4.304, 12.877], [8.926, 2.689, 19.926], [1.948, 6.293, 18.21], [3.382, 10.304, 14.526], [3.655, 8.717, 16.502], [8.702, 1.126, 14.964], [8.136, 8.643, 12.487], [10.071, 2.755, 15.177], [3.863, 4.981, 15.421], [6.699, 5.945, 13.43]]}, "notes_on_the_results": {"known_limit": "Where our DFT code holds a lanthanide's 4f shell in the core, it uses pslibrary's PAW files with an added f projector. That projector was set by agreement with VASP, so a repeat in VASP isn't wholly independent. "}, "run_times": ["melt and quench of 2 cells with the learned potential PET-MAD, 64 runs (164 atoms): 2,062 to 6,628 s each on 4 vCPUs (AMD EPYC, Intel Xeon).", "r²SCAN relaxation in our DFT code, 128 runs (164 atoms): 166 to 1,168 s each on 16 vCPUs (AMD EPYC, Intel Xeon).", "HSE06 single point in our DFT code, 4 runs (164 atoms): 522 to 1,091 s each on 16 vCPUs (AMD EPYC, Intel Xeon)."]}